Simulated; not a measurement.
{"material": "amorphous SiO₂/largely crystalline HfO₂ with an oxide layer of 75% Rb and 25% U", "family": "dipole layers between amorphous silica and largely crystalline hafnia", "design": {"dopant": "Rb", "codopant": "U", "share": 25}, "added_cations_1e14_per_cm2": {"Rb": 5.44, "U": 1.81}, "method": "Learned potentials made this structure. NEP89 quenched the two films, and PET-MAD relaxed them, and then, with every mass set to 25 u, melted the middle of the stack at 5000 K, held it at 3200 K for 4.5 ps, cooled it to 1400 K in 9 ps and then to 100 K, and relaxed it. r²SCAN at 500 eV (PAW, Γ point, dipole correction) then relaxed it for up to 12 steps, towards 0.12 eV/Å. Atoms tagged 0 stayed where the potentials put them, and those tagged 2 moved as one body. The undoped stacks' and crystalline oxides' values were calculated beforehand in the DFT code, with the same PAW files. A threshold shift is the vacuum step of a blank, which is the same stack with a layer of HfO₂, less this stack's.", "check_against_measurements": "This method missed its check: for six elements, differences between mean shifts were 0.32 V off, where 0.25 was allowed and predicting no change gives 0.44. That supports a large change's direction, and not its size. The other quantities are unchecked. No measured shift was compared for Rb. No measured shift was compared for U.", "limits": "There is no silicon channel, gate metal or fixed charge, and the layer was put at the interface by hand. The potentials have no explicit long-range electrostatics. PET-MAD's energies favour large dipoles more than r²SCAN's do, so it probably exaggerates differences between layers. The slab's free faces can set its gap. The melt's height is fixed by an assumed volume for each oxide, which the added thickness mostly repeats.", "note": "This is one small glass. Its step scatters from glass to glass by 0.6 to 1.2 V, depending on the layer, so only the mean of many is a prediction. A state's shares are as the DFT code divides it among the atoms, and another division would give other shares.", "zero_of_the_shifts": "The blank only adds HfO₂ to HfO₂, which should shift nothing, yet its vacuum step lies 0.26 ± 0.05 V from that of the stack with no layer, for an unknown cause. So the zero of these shifts is unsure by about that much, and those from the blank were mostly more negative than the measured ones.", "threshold_shift_of_all_cells_V": {"mean": -1.321, "standard_error": 0.109, "cells": 113, "mean_from_the_stack_with_no_layer": -1.048}, "r2SCAN": {"vacuum_step_hafnia_less_silica_eV": -1.236, "slab_gap_eV": 1.205, "highest_filled_state_shares": {"O": 0.93, "Si": 0.05, "Hf": 0.0, "Rb": 0.02, "U": 0.0}, "lowest_empty_state_shares": {"O": 0.11, "Si": 0.0, "Hf": 0.0, "Rb": 0.0, "U": 0.88}, "threshold_shift_V": 0.502, "largest_force_left_eV_per_angstrom": 0.115, "dopants": {"Rb": {"effective_coordination_number": 5.92, "oxygen_bond_angstrom": 2.982, "share_of_its_oxygens_on_Si": 0.63, "share_of_its_oxygens_on_Hf": 0.33}, "U": {"effective_coordination_number": 4.47, "oxygen_bond_angstrom": 2.02, "share_of_its_oxygens_on_Si": 0.22, "share_of_its_oxygens_on_Hf": 0.44}}, "Si_O_Si_bridges": 44, "oxygens_on_one_Si": 8, "O_O_bonds": 0}, "structure_from_the_learned_potentials": {"cell_angstrom": [10.5, 10.5, 30.0], "elements": "O O Si O O O O O O O Si O O O Si Si O O Si Si O O Si Si O O Si O Si Si O Si Si Si Si Si O Si Si O Si O Si O O O O O Si O O O O O O Si O O O O O O O Si O O Si O O O O O O Hf Hf Hf O O O Hf O O O O O Hf O O O Hf Hf Hf O O O Hf O O O O O Hf O O O O O O O Hf O O O O Hf O Hf O O Hf Hf O O O Hf O O O O O Hf O Hf Hf Hf Hf O Hf O O O Hf O Hf O Rb O O O Rb U O U Rb O Rb O Rb O Rb O", "tags": "10100010110100101111011010000011100011111111101011110000100000100001011122112221211122111112122221211212212122121111121221112222222111121112222111111111111111111", "positions_angstrom": [[8.432, 8.652, 10.167], [10.096, 2.97, 6.233], [1.0, 9.852, 11.416], [10.276, 7.886, 8.356], [8.275, 9.634, 7.713], [0.673, 5.413, 7.474], [8.23, 1.937, 10.238], [6.567, 9.819, 5.568], [1.061, 6.295, 9.916], [8.048, 1.289, 15.352], [7.968, 6.648, 6.582], [5.986, 6.502, 13.699], [10.433, 0.871, 7.777], [6.603, 4.826, 8.574], [6.252, 7.229, 12.34], [10.237, 1.318, 6.223], [0.36, 2.736, 13.925], [8.788, 2.034, 12.764], [2.537, 2.21, 17.305], [2.101, 5.517, 10.935], [8.426, 7.992, 5.726], [1.511, 5.158, 12.336], [5.049, 2.876, 12.058], [3.906, 7.888, 8.132], [3.306, 6.639, 11.198], [9.047, 0.356, 5.598], [1.273, 0.52, 8.608], [5.052, 3.951, 6.752], [8.095, 9.594, 6.1], [8.754, 8.41, 8.664], [5.594, 4.01, 10.993], [3.7, 8.198, 11.143], [3.145, 2.731, 9.874], [2.573, 0.771, 6.068], [4.541, 2.48, 7.203], [5.128, 10.182, 6.233], [2.471, 9.188, 11.742], [7.723, 1.403, 11.706], [8.648, 8.956, 11.708], [7.8, 7.898, 12.576], [6.642, 4.974, 10.23], [5.066, 8.378, 12.023], [10.406, 2.197, 12.494], [2.718, 4.285, 10.008], [8.177, 4.529, 10.633], [2.347, 10.496, 7.504], [4.713, 3.226, 13.547], [4.578, 6.407, 7.983], [9.126, 3.306, 10.118], [0.756, 0.817, 12.12], [6.429, 6.436, 10.895], [3.71, 2.221, 11.314], [7.896, 7.128, 8.151], [5.435, 1.147, 6.915], [3.135, 2.264, 6.407], [9.962, 4.317, 7.195], [7.925, 10.343, 11.955], [4.354, 2.448, 8.81], [2.32, 7.533, 7.893], [6.473, 6.124, 6.225], [8.878, 5.3, 6.472], [1.109, 0.936, 5.388], [4.01, 8.583, 9.596], [0.96, 6.769, 8.368], [9.624, 3.639, 8.642], [4.681, 8.892, 7.118], [5.628, 5.337, 7.375], [1.886, 1.827, 9.361], [3.78, 10.468, 5.309], [10.261, 8.929, 11.983], [10.387, 3.142, 11.148], [0.892, 9.99, 9.802], [5.89, 5.64, 22.68], [7.145, 2.138, 24.262], [8.758, 3.853, 19.2], [6.149, 2.131, 20.537], [8.613, 5.642, 22.867], [5.891, 2.138, 22.68], [5.853, 0.389, 24.637], [3.496, 7.393, 19.447], [5.851, 7.395, 24.636], [10.019, 0.369, 21.019], [3.35, 3.603, 17.201], [9.466, 0.197, 17.388], [0.598, 3.89, 24.628], [9.729, 7.39, 23.155], [4.754, 7.404, 21.027], [4.789, 9.099, 19.019], [4.719, 2.144, 19.13], [3.568, 0.31, 19.254], [8.734, 0.419, 19.38], [7.147, 9.137, 24.262], [7.267, 0.387, 20.826], [3.365, 2.141, 22.876], [5.894, 9.135, 22.678], [9.728, 3.89, 23.154], [0.599, 0.39, 24.629], [7.629, 9.149, 18.992], [8.615, 9.139, 22.868], [7.533, 2.076, 18.941], [0.26, 10.448, 15.29], [4.477, 7.393, 23.166], [2.271, 9.06, 18.9], [8.295, 7.388, 24.685], [3.04, 3.89, 24.688], [2.304, 5.737, 18.987], [5.852, 3.892, 24.637], [2.046, 3.902, 20.741], [8.292, 3.89, 24.68], [1.89, 9.139, 24.262], [10.071, 5.573, 19.01], [0.598, 7.39, 24.629], [4.792, 5.702, 19.04], [10.034, 2.146, 19.133], [6.212, 5.625, 20.51], [7.304, 3.876, 20.687], [0.881, 2.167, 20.582], [0.641, 5.634, 22.672], [7.284, 7.364, 20.723], [1.891, 5.638, 24.26], [7.147, 5.64, 24.261], [2.194, 2.198, 18.923], [4.756, 0.335, 20.983], [2.064, 0.402, 20.677], [9.728, 0.391, 23.156], [3.363, 9.143, 22.876], [3.039, 0.391, 24.691], [3.364, 5.642, 22.874], [0.638, 2.138, 22.674], [8.294, 0.389, 24.683], [4.479, 0.391, 23.167], [9.992, 3.902, 20.983], [8.764, 7.335, 19.219], [0.981, 9.14, 20.619], [6.196, 9.131, 20.533], [4.48, 3.892, 23.165], [9.351, 7.736, 17.129], [3.542, 4.012, 19.317], [1.559, 7.971, 16.316], [0.64, 9.135, 22.674], [8.611, 2.139, 22.868], [1.892, 2.14, 24.26], [3.037, 7.39, 24.689], [0.874, 5.637, 20.544], [4.782, 3.938, 20.997], [6.007, 3.159, 16.145], [3.263, 0.778, 17.152], [10.175, 9.076, 19.124], [7.578, 5.628, 18.876], [0.81, 5.289, 16.587], [9.748, 1.85, 15.811], [9.993, 7.344, 20.964], [0.317, 9.188, 16.966], [3.52, 5.554, 14.133], [2.064, 7.403, 20.879], [9.488, 5.539, 12.968], [1.162, 2.306, 16.454], [2.953, 0.984, 14.013], [9.09, 3.445, 16.888], [6.948, 8.489, 15.634], [6.2, 1.706, 12.004]]}, "structure_after_r2SCAN": {"cell_angstrom": [10.5, 10.5, 30.0], "elements": "O O Si O O O O O O O Si O O O Si Si O O Si Si O O Si Si O O Si O Si Si O Si Si Si Si Si O Si Si O Si O Si O O O O O Si O O O O O O Si O O O O O O O Si O O Si O O O O O O Hf Hf Hf O O O Hf O O O O O Hf O O O Hf Hf Hf O O O Hf O O O O O Hf O O O O O O O Hf O O O O Hf O Hf O O Hf Hf O O O Hf O O O O O Hf O Hf Hf Hf Hf O Hf O O O Hf O Hf O Rb O O O Rb U O U Rb O Rb O Rb O Rb O", "tags": "10100010110100101111011010000011100011111111101011110000100000100001011122112221211122111112122221211212212122121111121221112222222111121112222111111111111111111", "positions_angstrom": [[8.404, 8.741, 10.15], [10.096, 2.97, 6.233], [1.036, 9.765, 11.378], [10.276, 7.886, 8.356], [8.275, 9.634, 7.713], [0.673, 5.413, 7.474], [8.356, 1.845, 10.188], [6.567, 9.819, 5.568], [1.068, 6.285, 9.914], [8.814, 0.839, 15.14], [7.968, 6.648, 6.582], [6.199, 6.321, 13.642], [10.433, 0.871, 7.777], [6.603, 4.826, 8.574], [6.346, 7.15, 12.325], [10.237, 1.318, 6.223], [0.49, 2.528, 13.913], [8.792, 2.166, 12.699], [3.357, 1.591, 16.942], [2.091, 5.491, 10.931], [8.426, 7.992, 5.726], [1.512, 5.146, 12.34], [5.143, 2.77, 11.966], [3.906, 7.888, 8.132], [3.336, 6.572, 11.168], [9.047, 0.356, 5.598], [1.273, 0.52, 8.608], [5.052, 3.951, 6.752], [8.095, 9.594, 6.1], [8.754, 8.41, 8.664], [5.638, 3.959, 10.956], [3.747, 8.122, 11.138], [3.146, 2.71, 9.871], [2.573, 0.771, 6.068], [4.541, 2.48, 7.203], [5.128, 10.182, 6.233], [2.52, 9.123, 11.714], [7.822, 1.364, 11.66], [8.725, 8.925, 11.693], [7.853, 7.88, 12.54], [6.692, 4.93, 10.216], [5.096, 8.261, 12.066], [10.442, 2.132, 12.462], [2.714, 4.255, 10.023], [8.208, 4.451, 10.644], [2.347, 10.496, 7.504], [4.927, 3.068, 13.486], [4.578, 6.407, 7.983], [9.192, 3.257, 10.119], [0.717, 0.713, 12.076], [6.49, 6.402, 10.859], [3.748, 2.174, 11.287], [7.896, 7.128, 8.151], [5.435, 1.147, 6.915], [3.135, 2.264, 6.407], [9.962, 4.317, 7.195], [8.166, 10.359, 12.073], [4.354, 2.448, 8.81], [2.32, 7.533, 7.893], [6.473, 6.124, 6.225], [8.878, 5.3, 6.472], [1.109, 0.936, 5.388], [4.066, 8.55, 9.608], [0.96, 6.769, 8.368], [9.624, 3.639, 8.642], [4.681, 8.892, 7.118], [5.628, 5.337, 7.375], [1.881, 1.817, 9.37], [3.78, 10.468, 5.309], [10.336, 8.78, 11.918], [10.475, 3.1, 11.129], [0.938, 9.941, 9.77], [6.733, 4.957, 22.307], [7.988, 1.455, 23.888], [9.55, 3.193, 18.853], [6.959, 1.448, 20.172], [9.456, 4.959, 22.493], [6.734, 1.456, 22.306], [6.696, -0.294, 24.263], [4.301, 6.711, 19.064], [6.694, 6.712, 24.262], [10.853, -0.281, 20.653], [4.229, 2.941, 16.861], [10.104, -0.555, 17.018], [1.441, 3.208, 24.254], [10.572, 6.707, 22.781], [5.579, 6.735, 20.64], [5.579, 8.425, 18.614], [5.521, 1.438, 18.774], [4.368, -0.36, 18.864], [9.522, -0.279, 19.062], [7.99, 8.454, 23.888], [8.081, -0.31, 20.499], [4.208, 1.458, 22.502], [6.736, 8.452, 22.305], [10.571, 3.207, 22.78], [1.442, -0.293, 24.255], [8.393, 8.47, 18.629], [9.458, 8.456, 22.494], [8.349, 1.379, 18.62], [1.073, 9.963, 15.081], [5.32, 6.71, 22.792], [3.032, 8.358, 18.472], [9.138, 6.706, 24.311], [3.883, 3.208, 24.314], [3.108, 5.063, 18.606], [6.695, 3.21, 24.263], [2.867, 3.225, 20.372], [9.135, 3.207, 24.307], [2.733, 8.456, 23.888], [10.872, 4.916, 18.677], [1.441, 6.707, 24.255], [5.604, 5.037, 18.665], [10.863, 1.426, 18.667], [7.022, 4.955, 20.146], [8.108, 3.204, 20.333], [1.682, 1.492, 20.185], [1.484, 4.951, 22.298], [8.112, 6.693, 20.379], [2.734, 4.955, 23.887], [7.99, 4.957, 23.888], [3.008, 1.55, 18.553], [5.569, -0.366, 20.599], [2.88, -0.281, 20.27], [10.571, -0.292, 22.782], [4.206, 8.46, 22.502], [3.882, -0.292, 24.317], [4.206, 4.959, 22.501], [1.481, 1.455, 22.3], [9.137, -0.294, 24.31], [5.322, -0.292, 22.794], [10.825, 3.185, 20.594], [9.57, 6.658, 18.888], [1.793, 8.458, 20.241], [6.984, 8.448, 20.166], [5.322, 3.21, 22.791], [10.174, 7.063, 16.79], [4.36, 3.343, 18.954], [2.199, 7.352, 15.755], [1.483, 8.453, 22.3], [9.454, 1.456, 22.494], [2.735, 1.457, 23.886], [3.88, 6.708, 24.316], [1.708, 4.959, 20.173], [5.606, 3.259, 20.618], [6.775, 3.149, 15.529], [3.999, 0.12, 16.759], [10.936, 8.451, 18.782], [8.379, 4.968, 18.532], [1.432, 4.681, 16.156], [10.478, 1.311, 15.756], [10.837, 6.687, 20.592], [1.072, 8.544, 16.598], [3.731, 5.448, 13.946], [2.898, 6.732, 20.505], [9.496, 5.478, 13.035], [1.958, 1.811, 16.135], [3.475, 0.53, 13.713], [9.762, 2.96, 16.709], [7.403, 8.476, 15.828], [6.254, 1.558, 11.819]]}, "run_times": ["melt and quench of 2 cells with the learned potential PET-MAD, 64 runs (161 atoms): 2,244 to 7,553 s each on 4 vCPUs (AMD EPYC, Intel Xeon).", "r²SCAN relaxation, 122 runs (161 atoms): 326 to 2,683 s each on 16 vCPUs (AMD EPYC, Intel Xeon).", "HSE06 single point, 2 runs (161 atoms): 611 to 837 s each on 16 vCPUs (AMD EPYC)."]}